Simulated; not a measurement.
{"material": "Yb₃Si₅ on diamond(111)", "family": "contacts to diamond", "design": {"semiconductor": "diamond", "face": "(111)", "contact": "Yb3Si5", "termination": null}, "name": "Yb₃Si₅ on diamond(111)", "semiconductor": "diamond", "semiconductor_face": "(111)", "contact": "Yb3Si5", "contact_structure": "AlB₂ type with ordered vacancies", "contact_space_group": "P-62m", "spin": "none, so any magnetic order is left out", "terminating_element": null, "segregated_element": null, "method": "Periodic cells of alternating semiconductor and contact, each with two interfaces and its own orientation of the contact, which takes the strain. The learned potential PET-MAD chose each cell's endings and arrangement. Our DFT code then relaxed all but the semiconductor's middle in r²SCAN (PAW, 480 eV). A barrier joins r²SCAN's Fermi level to the bulk's HSE06 band edges through the electrostatic potential in that middle, with spin–orbit coupling in the valence edge. It and the interface energy are means of the cell's two interfaces. The interface energy is against the bulk semiconductor and the strained contact, whose strain energy is r²SCAN's, at the chemical potentials given, which are in the middle of any range that is left free, and against the pure element for any added atoms. What any stress in that crystal adds to their difference is taken out. The comparison with measurements doesn't test that strain energy. The interface energy with no reservoir has each cell at the potentials that favour it least, of those that the two crystals allow. A relaxation has settled once its forces are under 0.12 eV/Å and the next step promises under 0.03 eV, or once they are under 0.35 eV/Å and two steps have gained under 0.03 eV.", "check_against_measurements": {"summary": "This method failed its comparison with measurements on such contacts. Against published hole barriers of 38 contacts on bare or terminated diamond, it was 0.62 eV off (root mean square), and 0.31 eV too high on average. The difference between two contacts or terminations was 0.66 eV off, which ties with the 0.67 eV of predicting none. Compounds and interface energies are unchecked. That comparison came before terminated faces were made to keep their order, and a rerun of most of those cases was no better. The calculated gap is 5.30 eV, against a measured 5.47 (as quoted by Baumann and Nemanich, Journal of Applied Physics 83, 2072, 1998). So these values are this method's, and aren't known to be a real contact's.", "properties": {}}, "notes": ["with one cell, the barrier is that of the arrangement found, and another search could give a different one", "every interface is clean and at 0 K; the search lets the outer 3 to 4 Å of each crystal mix, which for a reactive metal can take up most or all of the contact, as that may be only 11 Å thick", "the search is short and can miss the lowest arrangement, and the barriers have no image lowering or band bending", "the k-mesh is shifted to leave out the zone's centre, so states at a band's very edge aren't sampled; a negative barrier means that the Fermi level lies in the band, and its size is rough", "VASP supplied the band edges' small steps from the k-mesh to the true extrema, and the spin–orbit shift"], "electron_barrier_eV": 4.3, "hole_barrier_eV": 0.99, "hse06_band_gap_eV": 5.3, "interface_energy_J_per_m2": 3.04, "interface_energy_with_no_reservoir_J_per_m2": 3.54, "values_are": "means over the cells", "cells_without_a_result": 0, "barrier_standard_error_eV": 0.14, "barrier_standard_error_is": "from the 0.14 eV by which such a contact's cells usually scatter", "chemical_potentials_against_the_elements_eV": {"C": 0.0, "Yb": -0.79, "Si": -0.47}, "cells": [{"contact_face": "(0001)", "contact_strains_percent": [0.0, 0.0], "area_angstrom2": 38.4, "formula": "C140Si20Yb9", "electron_barrier_eV": 4.3, "hole_barrier_eV": 0.99, "interface_energy_J_per_m2": 3.04, "rough_electron_barriers_at_the_semiconductors_upper_and_lower_faces_from_the_field_in_its_middle_eV": [4.24, 4.36], "k_mesh": [6, 6, 1], "largest_force_eV_per_angstrom": 0.261, "relaxation_settled": true, "thickest_mixed_layer_angstrom": 0.0, "contact_atoms": 29, "contact_atoms_over_3.6_angstrom_from_the_semiconductors": 19, "structure_from_the_learned_potential": {"lattice_angstrom": [[-1.259, 6.541, 0.0], [-5.035, -4.361, 0.0], [-1.243, 2.258, 36.071]], "species": ["Yb", "Yb", "Yb", "Si", "Si", "Si", "Si", "Si", "C", "C", "C", "C", "C", "C", "C", "C", "C", "C", "C", "C", "C", "C", "C", "C", "C", "C", "C", "C", "C", "C", "C", "C", "C", "C", "C", "C", "C", "C", "C", "C", "C", "C", "C", "C", "C", "C", "C", "C", "C", "C", "C", "C", "C", "C", "C", "C", "C", "C", "C", "C", "C", "C", "C", "C", "C", "C", "C", "C", "C", "C", "C", "C", "C", "C", "C", "C", "C", "C", "C", "C", "C", "C", "C", "C", "C", "C", "C", "C", "C", "C", "C", "C", "C", "C", "C", "C", "C", "C", "C", "C", "C", "C", "C", "C", "C", "C", "C", "C", "C", "C", "C", "C", "C", "C", "C", "C", "C", "C", "C", "C", "C", "C", "C", "C", "C", "C", "C", "C", "C", "C", "C", "C", "C", "C", "C", "C", "C", "C", "C", "C", "C", "C", "C", "C", "C", "C", "C", "C", "Si", "Si", "Si", "Si", "Si", "Yb", "Yb", "Yb", "Si", "Si", "Si", "Si", "Si", "Yb", "Yb", "Yb", "Si", "Si", "Si", "Si", "Si"], "cartesian_positions_angstrom": [[-3.233, 2.958, -12.584], [-4.622, -0.885, -12.565], [-0.978, 0.132, -12.552], [-2.511, -1.452, -10.443], [-3.579, 0.865, -10.434], [-5.245, 3.002, -10.432], [-1.236, 4.866, -10.432], [-1.257, 2.19, -10.032], [-2.511, -1.453, -8.526], [-3.751, 0.744, -8.504], [-1.242, 5.063, -8.498], [-5.054, 2.908, -8.5], [-2.472, 2.882, -8.446], [-5.072, -1.483, -8.436], [-1.251, 0.779, -8.443], [-3.788, -0.731, -8.041], [-3.76, 3.622, -8.037], [-1.245, -0.711, -8.038], [-5.025, 1.448, -8.004], [-1.252, 3.624, -7.931], [-2.504, 1.458, -7.928], [-5.033, -2.905, -7.921], [-3.774, 3.632, -6.439], [-3.771, -0.726, -6.438], [-5.035, 1.458, -6.425], [-1.257, -0.726, -6.436], [-1.254, 3.634, -6.396], [-2.519, 1.453, -6.394], [-5.028, -2.914, -6.39], [-3.77, -2.177, -5.919], [-2.519, 4.36, -5.916], [-5.026, 0.002, -5.915], [-0.003, -0.004, -5.909], [-2.511, -0.004, -5.911], [-3.776, 2.185, -5.905], [-1.253, 2.176, -5.885], [-3.77, -2.174, -4.369], [-2.516, 4.365, -4.366], [-3.781, 2.185, -4.362], [-5.032, 0.007, -4.37], [-1.26, 6.536, -4.366], [-2.523, -0.003, -4.365], [-1.262, 2.186, -4.358], [-5.033, -1.448, -3.853], [-1.258, 5.088, -3.855], [-3.778, 0.731, -3.854], [-5.037, 2.909, -3.856], [-1.26, 0.726, -3.854], [-2.524, 2.912, -3.851], [-2.513, -1.454, -3.851], [-5.036, -1.454, -2.313], [-1.259, 5.088, -2.313], [-3.777, 0.727, -2.313], [-5.036, 2.907, -2.313], [-1.259, 0.727, -2.313], [-2.518, 2.907, -2.313], [-2.518, -1.454, -2.313], [-3.777, -0.727, -1.799], [-5.036, 1.454, -1.799], [-2.518, 1.454, -1.799], [-3.777, 3.634, -1.799], [-5.036, -2.907, -1.799], [-1.259, 3.634, -1.799], [-1.259, -0.727, -1.799], [-3.777, -0.727, -0.257], [-5.036, 1.454, -0.257], [-2.518, 1.454, -0.257], [-3.777, 3.634, -0.257], [-5.036, -2.907, -0.257], [-1.259, 3.634, -0.257], [-1.259, -0.727, -0.257], [-2.518, 0.0, 0.257], [-3.777, 2.18, 0.257], [-1.259, 2.18, 0.257], [-2.518, 4.361, 0.257], [-3.777, -2.18, 0.257], [-5.036, 0.0, 0.257], [-1.259, 6.541, 0.257], [-2.518, 0.0, 1.799], [-3.777, 2.18, 1.799], [-1.259, 2.18, 1.799], [-2.518, 4.361, 1.799], [-3.777, -2.18, 1.799], [-5.036, 0.0, 1.799], [-1.259, 6.541, 1.799], [-1.259, 0.727, 2.313], [-2.518, 2.907, 2.313], [-5.036, -1.454, 2.313], [-1.259, 5.088, 2.313], [-2.518, -1.454, 2.313], [-3.777, 0.727, 2.313], [-5.036, 2.907, 2.313], [-1.255, 0.728, 3.854], [-2.517, 2.907, 3.85], [-5.035, -1.453, 3.852], [-1.261, 5.09, 3.851], [-2.515, -1.453, 3.85], [-3.776, 0.725, 3.855], [-5.034, 2.91, 3.851], [-2.515, 1.454, 4.368], [-5.037, 1.456, 4.367], [-1.26, 3.634, 4.363], [-1.259, -0.727, 4.37], [-5.032, -2.905, 4.368], [-3.775, 3.637, 4.364], [-3.775, -0.732, 4.37], [-1.258, 3.63, 5.903], [-5.041, 1.455, 5.906], [-1.256, -0.725, 5.91], [-2.508, 1.458, 5.907], [-3.777, 3.638, 5.906], [-3.776, -0.73, 5.912], [-5.041, -2.914, 5.91], [-5.043, -0.002, 6.417], [-3.776, 2.186, 6.405], [-2.511, 0.001, 6.418], [0.001, -0.002, 6.431], [-2.514, 4.36, 6.423], [-3.784, -2.186, 6.424], [-1.254, 2.181, 6.434], [-5.044, 0.0, 7.95], [-2.509, -0.003, 7.953], [-3.78, 2.193, 7.94], [-6.295, 2.177, 7.978], [-2.524, 4.357, 7.98], [-3.775, -2.178, 7.977], [-1.255, 2.18, 7.985], [-3.776, 0.731, 8.399], [-1.255, 0.724, 8.488], [-2.518, 2.901, 8.491], [-5.033, -1.448, 8.489], [-1.264, 5.086, 8.488], [-5.038, 2.908, 8.485], [-2.518, -1.451, 8.494], [-3.778, 0.731, 9.884], [-1.27, 0.727, 10.066], [-2.522, 2.893, 10.078], [-5.026, 2.892, 10.065], [-5.028, -1.436, 10.069], [-1.246, 5.09, 10.073], [-2.522, -1.441, 10.078], [-3.775, -0.674, 10.496], [-4.994, 1.43, 10.497], [-2.556, 1.423, 10.496], [-3.778, 3.625, 10.577], [-5.032, -2.906, 10.572], [-1.263, -0.718, 10.579], [-1.252, 3.639, 10.578], [-3.776, 0.727, 12.012], [-5.039, -2.912, 12.502], [-3.736, 3.494, 12.517], [-1.403, -0.694, 12.518], [-1.155, 3.746, 12.517], [-5.673, 1.528, 14.633], [-3.518, -1.347, 14.638], [-2.117, 2.027, 14.665], [-3.609, 0.702, 16.892], [-2.585, 4.713, 16.758], [-5.199, -3.008, 16.864], [-4.18, 2.994, 16.855], [-5.516, -0.668, 16.854], [-3.412, -1.435, 19.07], [-2.121, 2.281, 19.07], [-5.847, 1.492, 19.072], [-3.571, 0.717, 21.29], [-2.561, 4.603, 21.251], [-5.278, -3.046, 21.363], [-4.252, 2.958, 21.29], [-5.45, -0.712, 21.292]]}, "structure_relaxed_in_r2scan": {"lattice_angstrom": [[-1.259, 6.541, 0.0], [-5.035, -4.361, 0.0], [-1.186, 2.422, 35.008]], "species": ["Yb", "Yb", "Yb", "Si", "Si", "Si", "Si", "Si", "C", "C", "C", "C", "C", "C", "C", "C", "C", "C", "C", "C", "C", "C", "C", "C", "C", "C", "C", "C", "C", "C", "C", "C", "C", "C", "C", "C", "C", "C", "C", "C", "C", "C", "C", "C", "C", "C", "C", "C", "C", "C", "C", "C", "C", "C", "C", "C", "C", "C", "C", "C", "C", "C", "C", "C", "C", "C", "C", "C", "C", "C", "C", "C", "C", "C", "C", "C", "C", "C", "C", "C", "C", "C", "C", "C", "C", "C", "C", "C", "C", "C", "C", "C", "C", "C", "C", "C", "C", "C", "C", "C", "C", "C", "C", "C", "C", "C", "C", "C", "C", "C", "C", "C", "C", "C", "C", "C", "C", "C", "C", "C", "C", "C", "C", "C", "C", "C", "C", "C", "C", "C", "C", "C", "C", "C", "C", "C", "C", "C", "C", "C", "C", "C", "C", "C", "C", "C", "C", "C", "Si", "Si", "Si", "Si", "Si", "Yb", "Yb", "Yb", "Si", "Si", "Si", "Si", "Si", "Yb", "Yb", "Yb", "Si", "Si", "Si", "Si", "Si"], "cartesian_positions_angstrom": [[-3.185, 2.97, -12.383], [-4.661, -1.024, -12.325], [-1.079, 0.171, -12.312], [-2.526, -1.459, -10.458], [-3.663, 0.869, -10.455], [-5.192, 2.941, -10.45], [-1.193, 4.921, -10.462], [-1.282, 2.183, -9.986], [-2.515, -1.453, -8.518], [-3.759, 0.742, -8.487], [-1.256, 5.063, -8.49], [-5.05, 2.919, -8.487], [-2.479, 2.882, -8.445], [-5.068, -1.474, -8.441], [-1.26, 0.77, -8.444], [-3.785, -0.732, -8.038], [-3.76, 3.63, -8.033], [-1.255, -0.714, -8.036], [-5.036, 1.454, -8.005], [-1.258, 3.63, -7.928], [-2.516, 1.452, -7.924], [-5.036, -2.906, -7.93], [-3.767, 3.631, -6.442], [-3.783, -0.728, -6.444], [-5.034, 1.452, -6.435], [-1.262, -0.719, -6.442], [-1.257, 3.641, -6.398], [-2.523, 1.451, -6.398], [-5.033, -2.905, -6.399], [-3.766, -2.18, -5.92], [-2.519, 4.368, -5.921], [-5.033, 0.002, -5.914], [0.0, -0.002, -5.917], [-2.524, -0.004, -5.92], [-3.778, 2.181, -5.915], [-1.263, 2.184, -5.891], [-3.767, -2.182, -4.366], [-2.518, 4.366, -4.372], [-3.778, 2.182, -4.371], [-5.029, -0.0, -4.371], [-1.258, 6.539, -4.371], [-2.513, -0.005, -4.37], [-1.254, 2.18, -4.36], [-5.029, -1.452, -3.855], [-1.254, 5.087, -3.86], [-3.774, 0.726, -3.86], [-5.033, 2.903, -3.855], [-1.256, 0.725, -3.854], [-2.517, 2.91, -3.859], [-2.513, -1.453, -3.853], [-5.036, -1.454, -2.313], [-1.259, 5.088, -2.313], [-3.777, 0.727, -2.313], [-5.036, 2.907, -2.313], [-1.259, 0.727, -2.313], [-2.518, 2.907, -2.313], [-2.518, -1.454, -2.313], [-3.777, -0.727, -1.799], [-5.036, 1.454, -1.799], [-2.518, 1.454, -1.799], [-3.777, 3.634, -1.799], [-5.036, -2.907, -1.799], [-1.259, 3.634, -1.799], [-1.259, -0.727, -1.799], [-3.777, -0.727, -0.257], [-5.036, 1.454, -0.257], [-2.518, 1.454, -0.257], [-3.777, 3.634, -0.257], [-5.036, -2.907, -0.257], [-1.259, 3.634, -0.257], [-1.259, -0.727, -0.257], [-2.518, 0.0, 0.257], [-3.777, 2.18, 0.257], [-1.259, 2.18, 0.257], [-2.518, 4.361, 0.257], [-3.777, -2.18, 0.257], [-5.036, 0.0, 0.257], [-1.259, 6.541, 0.257], [-2.518, 0.0, 1.799], [-3.777, 2.18, 1.799], [-1.259, 2.18, 1.799], [-2.518, 4.361, 1.799], [-3.777, -2.18, 1.799], [-5.036, 0.0, 1.799], [-1.259, 6.541, 1.799], [-1.259, 0.727, 2.313], [-2.518, 2.907, 2.313], [-5.036, -1.454, 2.313], [-1.259, 5.088, 2.313], [-2.518, -1.454, 2.313], [-3.777, 0.727, 2.313], [-5.036, 2.907, 2.313], [-1.261, 0.727, 3.857], [-2.518, 2.909, 3.853], [-5.037, -1.452, 3.855], [-1.256, 5.086, 3.855], [-2.518, -1.454, 3.853], [-3.776, 0.73, 3.859], [-5.035, 2.913, 3.857], [-2.516, 1.458, 4.37], [-5.037, 1.458, 4.367], [-1.262, 3.632, 4.367], [-1.256, -0.73, 4.363], [-5.038, -2.905, 4.37], [-3.773, 3.637, 4.37], [-3.776, -0.728, 4.365], [-1.258, 3.633, 5.91], [-5.034, 1.454, 5.91], [-1.254, -0.73, 5.907], [-2.518, 1.45, 5.912], [-3.779, 3.635, 5.913], [-3.778, -0.729, 5.909], [-5.035, -2.904, 5.917], [-5.04, -0.003, 6.418], [-3.776, 2.186, 6.419], [-2.51, -0.009, 6.415], [0.003, 0.0, 6.422], [-2.516, 4.358, 6.426], [-3.776, -2.179, 6.437], [-1.262, 2.181, 6.426], [-5.042, -0.002, 7.953], [-2.512, -0.004, 7.95], [-3.772, 2.187, 7.954], [-6.293, 2.18, 7.972], [-2.514, 4.362, 7.982], [-3.777, -2.18, 7.988], [-1.261, 2.177, 7.976], [-3.776, 0.727, 8.406], [-1.255, 0.723, 8.484], [-2.512, 2.908, 8.491], [-5.039, -1.455, 8.485], [-1.257, 5.092, 8.489], [-5.036, 2.904, 8.487], [-2.516, -1.455, 8.488], [-3.772, 0.727, 9.887], [-1.269, 0.719, 10.06], [-2.519, 2.898, 10.074], [-5.028, 2.897, 10.069], [-5.028, -1.444, 10.061], [-1.243, 5.084, 10.069], [-2.52, -1.445, 10.069], [-3.775, -0.681, 10.497], [-4.992, 1.431, 10.498], [-2.552, 1.427, 10.496], [-3.777, 3.627, 10.567], [-5.039, -2.908, 10.558], [-1.257, -0.729, 10.563], [-1.246, 3.634, 10.565], [-3.768, 0.703, 12.002], [-5.073, -2.903, 12.506], [-3.71, 3.509, 12.531], [-1.386, -0.73, 12.541], [-1.16, 3.761, 12.527], [-5.571, 1.602, 14.38], [-3.59, -1.292, 14.412], [-2.117, 1.96, 14.447], [-3.637, 0.776, 16.559], [-2.602, 4.865, 16.432], [-5.177, -2.923, 16.497], [-4.164, 3.088, 16.481], [-5.553, -0.58, 16.47], [-3.47, -1.386, 18.546], [-2.151, 2.428, 18.534], [-5.78, 1.56, 18.539], [-3.608, 0.841, 20.587], [-2.542, 4.688, 20.523], [-5.321, -2.991, 20.635], [-4.283, 3.076, 20.61], [-5.449, -0.638, 20.596]]}}], "notes_on_the_results": {"notes": ["the search could add or remove atoms at the chemical potentials given, as if from a reservoir, and the interface energy includes what that gained; had the two crystals been their only source, with pure elements left over, the same cells would give 3.54 J/m², or less if those elements reacted in turn", "the learned potential has this contact's own cell up to 6% from r²SCAN's, so its choice of cells is less sure"]}, "run_times": ["structure search with the learned potential PET-MAD (169 atoms): 890 s on 16 vCPUs (AMD EPYC).", "r²SCAN relaxation in our DFT code (169 atoms): 1,856 s on 16 vCPUs (AMD EPYC).", "r²SCAN single point in our DFT code (169 atoms): 1,424 s on 16 vCPUs (AMD EPYC).", "r²SCAN relaxation of the bulk contact, strained and unstrained, in our DFT code (8 atoms): 45 s on 4 vCPUs (AMD EPYC)."]}